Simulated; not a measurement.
{"formula": "AuGeAs", "space_group": "C2", "property": "point defect", "of": {"defect": "S on As's site"}, "method": {"name": "DD-RSH-CAM supercell at one k-point, with the atoms held where r²SCAN left them after a search in PBEsol, and corrected for its size", "program": "VASP 6.6.1, with our DFT code for the band gap and the permittivities, and pydefect 0.10.1 for the correction", "known_error": "Seventeen donors' levels were 0.19 eV from measured ones on average, but the six deeper than 0.1 eV were 0.4 off and the worst 1.7."}, "notes": ["Charges from +3 to −1 were calculated, in a supercell of 48 atoms whose images lie 9.8 Å apart. There, at one mean-value k-point, away from Γ, VASP relaxed 17 defect structures with PBEsol, and then, with r²SCAN, the best at each charge that the defect held. A relaxation stops, often at its first step in the second functional, once it is predicted to gain under 4 meV more in the first or 8 meV in the second, and that gain is counted. One that runs out of steps may have up to 50 meV left. The size correction (after Kumagai and Oba) uses a static permittivity of 16 to 35 by axis.", "VASP then ran DD-RSH-CAM on three of the defect's structures and on the perfect cell, with the atoms held. Those are the states that were stable in r²SCAN or might become so, and the hybrid hasn't tested any other charge. The valence-band top is the perfect cell's highest level, moved by r²SCAN's step from its k-point to the true top, and the gap of 0.3 eV is DD-RSH-CAM's by our DFT code. These values leave out spin–orbit coupling, which hardly changes the ground state's gap. DD-RSH-CAM's share of exact exchange falls from 100% at short range to 4% at long range, which is the inverse of the crystal's electronic permittivity, and is half way between at 0.4 Å. Where a band edge is made of d levels whose shell isn't full, DD-RSH-CAM's gap can be far too wide: by 1 to 3 eV in the monoxides from MnO to NiO (Liu et al., 2020, J. Phys.: Condens. Matter 32, 015502). In our tests it is 0.7 eV too wide in TiO₂, whose shell is empty, and in LiCoO₂, whose cobalt has no moment, it is 6.5 eV where HSE06 gives 4.2.", "Only the nearest neighbours are listed, so longer bonds may be left out.", "A shallow level's depth isn't the hybrid's own, since the model takes its mass and permittivity from the study in r²SCAN."], "caution": "The crystal's structure or ground state is in some doubt; see the notes after the results.", "values": {"host_band_gap_eV": 0.26, "stable_charges": [1, 0], "transition_levels": [{"charges": "+1/0", "above_valence_band_eV": 0.26, "below_conduction_band_eV": 0.0, "kind": "shallow donor"}]}, "structure": {"cell": {"a": 7.51, "b": 6.267, "c": 6.338, "beta": 118.85}, "sites": [["Au", "4c", 0.2486, 0, 0.2468], ["Ge", "4c", 0.1858, 0.3693, 0.0791], ["As", "4c", 0.1853, 0.1255, 0.5851]], "relaxed_in": "r²SCAN", "starting_structure": "a calculated one from the Materials Project"}, "ground_state": {"method": "r²SCAN", "program": "our DFT code", "energy_above_hull_meV_per_atom": 36, "magnetic_order": "none"}, "notes_on_the_results": {"notes": ["As the Fermi level rises through the gap, the defect's charge goes from +1 to 0. (+1/0) is shallow: no deeper state of its electron was found, and a hydrogen-like model with a calculated band mass of 0.16 free-electron masses binds it by under 0.01 eV. No negative state was found to be stable in the gap (though the crossing (+1/−1) lies only 0.31 eV inside the conduction band).", "Counting from the valence-band top, the study from r²SCAN's energies, in HSE06's gap of 0.5 eV, has (+1/0) shallow, under 0.01 eV from the conduction-band bottom by a hydrogen-like model.", "At a charge of +1, it has 1 As at 2.37 Å, 1 Ge at 2.44 Å and 2 Au at 2.54 Å, where As had 1 As at 2.45 Å, 1 Ge at 2.46 Å and 2 Au at 2.53 Å.", "In DD-RSH-CAM some of the charge is in a band at a charge of 0, so that state is left out.", "These further numbers aren't settled. A state at a charge of 0 isn't counted, since some of the charge is in a band. If it is counted, then by DD-RSH-CAM's own states, at +1, 0 and −1, (+1/0) lies 0.16 eV inside the conduction band. The energy of so spread an electron depends on the cell. At its one k-point, the perfect crystal's lowest empty level lies 0.36 eV above the conduction-band bottom, and the electron gains up to 0.08 eV by exchange with itself.", "The remaining notes are on the crystal's structure and ground state.", "The crystal lies 36 meV per atom above another structure of this formula, one from our own calculations in space group Cc.", "In r²SCAN, a gap as narrow as this crystal's is often half the real one, or less."]}, "run_times": {"this_property": ["Our DFT code, r²SCAN DFPT permittivity and Born charges with their ground state (6 atoms, 300 k-points, 1,690-point k-mesh for the density and further k-points of its own for the field's response): 3.1 min on 16 vCPUs (AMD EPYC).", "Our DFT code, RPA@r²SCAN dielectric matrix at one q-point with its ground state (6 atoms, 4 k-points, 1,173 empty bands, 150 eV screening cutoff): 21 s on 16 vCPUs (AMD EPYC).", "Our DFT code, DD-RSH-CAM single point (6 atoms, 147 k-points): 2.2 min on 16 vCPUs (AMD EPYC).", "Our DFT code, DD-RSH-CAM's screened stand-in single point with band energies, 4 runs (6 atoms, 147 k-points): from 2.8 min (bands at 9 k-points) to 4.1 min (bands at 17 k-points) on 16 vCPUs (AMD EPYC), summing to 14 min.", "Our DFT code, r²SCAN single point (6 atoms, 75 k-points): 8 s on 4 vCPUs (AMD EPYC).", "Our DFT code, HSE06 single point with band energies, 4 runs (6 atoms, 147 k-points): from 3.0 min (bands at 9 k-points) to 5.5 min (bands at 17 k-points) on 16 vCPUs (AMD EPYC), summing to 18 min.", "Our DFT code, r²SCAN single point with band energies (6 atoms, 144 k-points, bands at 4 k-points): 12 s on 4 vCPUs (AMD EPYC).", "Our DFT code, r²SCAN DFPT Γ-point phonons, permittivity and Born charges with their ground state (6 atoms, 300 k-points, 1,690-point k-mesh for the density and further k-points of its own for the field's response): 3.8 min on 16 vCPUs (AMD EPYC).", "pydefect, finite-size charge corrections, 18 runs: 2 to 3 s each on 4 vCPUs, summing to 47 s.", "Its runs, timed or not, include those on the perfect crystal, and the semilocal search for the defect's structures."]}}